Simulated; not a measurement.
{"formula": "Na4AuSn", "space_group": "Fmmm", "property": "orbital make-up of the electronic states", "method": {"name": "r²SCAN, with Löwdin's projections of the states", "program": "our DFT code", "known_error": "In our tests on 61 crystals, our DFT code and VASP agreed within 0.05 eV on a centre and 1 point on a share nine times in ten, but another choice of orbitals often changes a share by 10 to 60% of itself, and typically moves a centre by 0.1 eV, or by 0.3 for an early metal's d and 0.7 for a metal's p."}, "notes": ["Our DFT code projects the states on free atoms' orbitals, made orthogonal by Löwdin's method, and our own script averages over energy, so counts and shares are approximate.", "A shell's centre is the mean energy of the middle 80% of its filled states, over all its element's atoms, and its marks are the means around their 10% and 90% points. Its count includes its share of the bonds, so a formally empty shell has one too.", "Energies are from the Fermi level, and states are counted down to −12 eV, or −17 for Sn 5s and Sn 5p. A shell may have gaps between its marks, so its centre is a mean and needn't be a level. Weight in a distant band can pull a mark far out, and the centre too.", "Densities of states are of both spins, and are converged to about 5%, except beside narrow peaks and in dips. Those at the Fermi level are averaged over about 0.1 eV, so beside a steep edge they take in its tail.", "These states are calculated without spin–orbit coupling, which would split Au 5d and Sn 5p."], "caution": "Some of these results are doubtful; see the notes after them.", "values": {"filled_shells": {"Au 5d": {"electrons_per_atom": 9.8, "centre_eV": -4.44, "lower_mark_eV": -5.4, "upper_mark_eV": -3.5}, "Sn 5s": {"electrons_per_atom": 1.7, "centre_eV": -6.99, "lower_mark_eV": -8.1, "upper_mark_eV": -4.3}, "Sn 5p": {"electrons_per_atom": 3.6, "centre_eV": -1.66, "lower_mark_eV": -3.4, "upper_mark_eV": -0.4}}, "states_at_the_fermi_level_per_eV_per_atom": 0.38, "mean_states_per_eV_per_atom_in_ranges_from_the_fermi_level": {"−1.5 to 0 eV": 0.3, "−0.3 to 0 eV": 0.35, "0 to 0.3 eV": 0.37, "0 to 1.5 eV": 0.28}, "shares_at_the_fermi_level_percent": {"Sn 5p": 51, "Sn 5s": 2, "Au 5d": 2, "the rest": 45}, "states_at_the_fermi_level_per_eV_per_atom_of_its_element": {"Au 5d": 0.043, "Sn 5s": 0.054, "Sn 5p": 1.14}}, "structure": {"cell": {"a": 5.434, "b": 9.705, "c": 23.102}, "sites": [["Na", "8h", 0, 0.1641, 0], ["Na", "8i", 0, 0, 0.2956], ["Na", "16m", 0, 0.1679, 0.1356], ["Au", "8f", 0.25, 0.25, 0.25], ["Sn", "8i", 0, 0, 0.435]], "relaxed_in": "r²SCAN", "starting_structure": "a calculated one from the Alexandria database"}, "ground_state": {"method": "r²SCAN", "program": "our DFT code", "energy_above_hull_meV_per_atom": 17, "magnetic_order": "none"}, "notes_on_the_results": {"notes": ["Within 1.5 eV of the Fermi level the density of states, per eV and atom and averaged over about 0.1 eV, is highest (0.53) at the lower end of that range. Within 1.5 eV of the Fermi level it is lowest (0.16) at +0.95 eV.", "The rest of the states lies in shells that aren't named, such as most elements' outer s, or in no orbital, as between the atoms. At the Fermi level it is so large that the named shells are a poor description. Most metals' empty p shells aren't projected on, so their neighbours' counts and shares take in part of that weight."]}, "run_times": {"this_property": ["Our DFT code, r²SCAN single point with density of states (12 atoms, 8×8×8 k-mesh, 14×14×14 k-mesh for the density of states): 79 s on 16 vCPUs (Intel Xeon)."]}}